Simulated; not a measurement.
{"film": "amorphous In–Zn oxide (In:Zn = 1:5)", "defect": "an oxygen vacancy", "method": "Plane-wave PAW DFT in VASP 6.6.1, with the potentials In_d, Ga_d_GW, Zn, O and H, at 450 eV, in a periodic amorphous cell of about 72 metal atoms, made self-consistent at the one k-point (¼, ¼, ¼). Each run begins with a rough one in PBEsol, which in a charged cell gives a BRMIX warning, as it starts from neutral atoms. Every run is a single point at a structure that r²SCAN relaxed in our DFT code, in a cell that a learned potential had quenched. A defect's structure is a minimum from a search about one site. It needn't be the lowest there, nor its charge the stable one. The cell has one defect for about 100 O, and a uniform background cancels any charge. Its O are matched to the perfect film's by the least movement, which also names any vacant site, and a distance from the defect is from the nearest of that site and its H. r²SCAN and LAK are meta-GGAs, and HSE06 is a screened hybrid. A hyperfine coupling, as ESR or ENDOR sees it, is between the cell's one unpaired electron and a nucleus, with the atoms at rest, scalar relativity and no spin–orbit coupling. It has an isotropic (Fermi contact) part and a dipolar one, and its principal values include both. The core's polarisation is included for O, and left out for the metals. The nuclear g-factors are 5.586 for ¹H, −0.758 for ¹⁷O, 1.231 for ¹¹⁵In, 1.344 for ⁶⁹Ga and 0.350 for ⁶⁷Zn, from PySCF's table. An atom's spin is that within its own sphere, so the atoms' spins add up to less than one, and H's small sphere holds only about 37% of a neutral H atom's. The spread is the share of the atoms over which the spin lies, by the participation ratio of their spins' sizes. The pattern's standard deviation is that in field of all the ESR lines together, resolved splittings included, from the couplings of all the cell's In, Ga and H, taken as those isotopes, over all directions, at a g of 2 and in a much greater field. It isn't one line's width, and where one nucleus gives most of it, ESR may see separate lines. In, Ga and Zn count as bonded to O within 2.65, 2.35 and 2.5 Å, and to H within 2.45, 2.2 and 2.25, and H to O within 1.3.", "film's_making": "The film is modelled by 6 cubic, periodic and stoichiometric cells of 150 atoms, with no surface and no hydrogen of their own. A learned potential cooled each from a melt, at 30 K/ps from 1,900 to 700 K, at no pressure. Most compositions were cooled more slowly, but those like this one then tend to crystallise. 2 more of this film's cells were dropped for beginning to crystallise. r²SCAN relaxed the cells to zero pressure, though a cube keeps a shear stress of about 1 GPa, and aged them: it put a vacancy (neutral, and +2) or a proton at each O, or a hydride beside each metal atom, relaxed, undid that and relaxed again, and kept any form that was over 0.04 eV lower with no O–O or metal–metal bond. A wider search can still find lower ones. A sputtered or ALD film isn't made so, and its structure may differ.", "known_errors": "Such a form is almost never the stable one, and many sites have none. Of about 2,100, 99% lay over the mean of the two neighbouring charges in HSE06, and a neutral H atom by 1.7 to 3.2 eV. In eight small radicals in r²SCAN, each element's largest principal values were on average within 3% of those of PySCF with all electrons. In another, whose spin lies in a p orbital of O, r²SCAN's isotropic part there was 50% too large, and HSE06's 4%. At a Zn with spin in its d shell, the core's term that is left out can exceed the isotropic coupling. In six defects' cells in r²SCAN, four k-points moved the largest isotropic coupling by at most 3%, though in three the gap closed, so a larger cell, which wasn't tried, might not hold the electron so. LAK's and HSE06's values are at r²SCAN's structure, and would differ at their own. No second code has repeated a film.", "lab_check": "Against the largest principal values at ten nuclei, of interstitial Zn in ZnSe, H in CaF₂, muonium in MgO and the radicals ZnH, GaO and InO, HSE06's median miss was 5%, with eight within 30%, which passes our bars of 15% and three quarters. r²SCAN's was 5%, and LAK's 6%. But the only Ga and In among them, in GaO and InO, were 46 and 68% too small in HSE06, 30 and 44% in r²SCAN, and 10 and 12% in LAK. We found no measured coupling of a vacancy, or in a film.", "series": "Hyperfine couplings: oxygen vacancies in amorphous In–Zn oxide (In:Zn = 1:5)", "cell": {"name": "cell 6, site 72", "atoms_with_no_defect": "In12 Zn60 O78", "side_Å": 12.22, "film's_density_g/cm³": 5.92}, "charge": "+1", "metals_about_the_vacant_site_in_the_perfect_film": "In2Zn2", "atoms_within_4_Å_of_the_defect_or_described_below,_by_their_numbers_in_this_cell,_xyz_in_Å": "the vacant site: 0.00 0.00 0.00; In 2: 1.56 -1.08 0.46; Zn 21: -1.97 0.24 0.65; In 8: -0.86 -1.05 -2.07; Zn 30: 0.78 2.33 0.70; O 139: 0.55 -2.32 -1.07; O 91: -1.37 2.12 0.80; O 127: -2.05 -1.76 -0.40; O 109: 0.36 2.56 -1.24; O 144: -1.88 0.77 -2.15; O 94: -1.53 0.05 2.60; O 85: 1.10 -0.34 -2.89; O 108: 1.57 -1.07 2.65; Zn 15: -0.36 -1.40 3.03; Zn 31: -1.64 2.71 -1.13; In 5: 1.50 1.67 -2.68; O 78: 3.33 -0.92 -0.59; O 137: 2.68 2.08 0.99; Zn 62: 0.17 -3.50 0.51; Zn 52: -0.69 1.79 3.14; O 113: -0.62 -3.16 2.17; O 123: -3.88 0.33 0.28; In 10: 2.44 -0.19 4.35; In 3: -3.36 0.03 3.59", "about_this_form": ["In r²SCAN this form's highest filled level lies over the conduction edge or within 0.6 eV of it, so in a larger cell the band may take its electrons.", "The perfect film here is a lower form of the cell, to which the search for this defect led."], "electrons": "one more than O²⁻, OH⁻, H⁻ and H₂ need", "spin's_spread": {"r²SCAN": 0.057, "LAK": 0.051, "HSE06": 0.042}, "atom_with_the_most_spin_in_its_sphere": {"r²SCAN": "In 2", "LAK": "In 2", "HSE06": "In 2"}, "nuclei,_which_are_any_H_and_the_atoms_with_the_most_spin_or_contact_density": [{"nucleus": "¹¹⁵In of atom 2", "neighbours": "O at 2.06, 2.19, 2.21 and 2.28 Å; nearest metal Zn at 2.79 Å", "from_the_defect_Å": 1.96, "in_the_perfect_film": "O at 2.09, 2.09, 2.15, 2.16 and 2.17 Å; nearest metal Zn at 2.82 Å", "moved_from_there_Å": 0.31, "spin_in_s,_p_and_d": {"r²SCAN": "0.122 0.070 0.002", "LAK": "0.133 0.078 -0.002", "HSE06": "0.146 0.071 0.005"}, "isotropic_coupling_MHz": {"r²SCAN": 3814, "LAK": 4050, "HSE06": 4145}, "principal_values_MHz": {"r²SCAN": [3739, 3744, 3960], "LAK": [3965, 3972, 4212], "HSE06": [4063, 4068, 4305]}}, {"nucleus": "¹⁷O of atom 139", "neighbours_(and_how_many_O_each_metal_has)": "Zn at 2.00 Å (4 O), Zn at 2.01 Å (4 O), In at 2.14 Å (5 O), In at 2.21 Å (4 O)", "from_the_defect_Å": 2.61, "in_the_perfect_film": "Zn at 1.94 Å (4 O), Zn at 2.01 Å (4 O), In at 2.16 Å (6 O), In at 2.17 Å (5 O)", "moved_from_there_Å": 0.24, "spin_in_s,_p_and_d": {"r²SCAN": "0.007 0.055 0.000", "LAK": "0.007 0.059 0.000", "HSE06": "0.008 0.055 0.000"}, "isotropic_coupling_MHz": {"r²SCAN": -65.5, "LAK": -67.5, "HSE06": -73.3}, "principal_values_MHz": {"r²SCAN": [-54.6, -54.7, -87.2], "LAK": [-56.8, -57.1, -88.7], "HSE06": [-61.9, -62.0, -95.9]}}, {"nucleus": "¹⁷O of atom 108", "neighbours_(and_how_many_O_each_metal_has)": "Zn at 1.99 Å (4 O), Zn at 2.06 Å (5 O), In at 2.10 Å (5 O), In at 2.19 Å (4 O)", "from_the_defect_Å": 3.26, "in_the_perfect_film": "Zn at 2.01 Å (4 O), Zn at 2.07 Å (5 O), In at 2.10 Å (5 O), In at 2.16 Å (5 O)", "moved_from_there_Å": 0.06, "spin_in_s,_p_and_d": {"r²SCAN": "0.009 0.051 0.000", "LAK": "0.009 0.056 0.000", "HSE06": "0.010 0.051 0.000"}, "isotropic_coupling_MHz": {"r²SCAN": -85, "LAK": -87, "HSE06": -93}, "principal_values_MHz": {"r²SCAN": [-75, -75, -104], "LAK": [-77, -77, -107], "HSE06": [-82, -82, -113]}}, {"nucleus": "⁶⁷Zn of atom 21", "neighbours": "O at 1.95, 1.98, 2.01 and 2.26 Å; nearest metal Zn at 2.83 Å", "from_the_defect_Å": 2.08, "in_the_perfect_film": "O at 1.95, 1.97, 1.99 and 2.00 Å; nearest metal Zn at 2.89 Å", "moved_from_there_Å": 0.32, "spin_in_s,_p_and_d": {"r²SCAN": "0.003 0.003 0.004", "LAK": "0.002 0.002 0.005", "HSE06": "0.004 0.003 0.003"}, "isotropic_coupling_MHz": {"r²SCAN": 15.1, "LAK": 10.6, "HSE06": 15.5}, "principal_values_MHz": {"r²SCAN": [13.6, 14.6, 17.1], "LAK": [8.9, 10.0, 12.8], "HSE06": [14.1, 14.9, 17.6]}}, {"nucleus": "¹¹⁵In of atom 10", "neighbours": "O at 2.10, 2.10, 2.11, 2.14 and 2.16 Å; nearest metal Zn at 2.94 Å", "from_the_defect_Å": 4.99, "in_the_perfect_film": "O at 2.10, 2.11, 2.12, 2.12 and 2.18 Å; nearest metal Zn at 2.87 Å", "moved_from_there_Å": 0.04, "spin_in_s,_p_and_d": {"r²SCAN": "0.005 0.003 0.001", "LAK": "0.004 0.004 0.001", "HSE06": "0.005 0.004 0.001"}, "isotropic_coupling_MHz": {"r²SCAN": 136, "LAK": 114, "HSE06": 135}, "principal_values_MHz": {"r²SCAN": [132, 132, 145], "LAK": [109, 110, 123], "HSE06": [130, 131, 145]}}, {"nucleus": "¹¹⁵In of atom 3", "neighbours": "O at 2.09, 2.09, 2.10, 2.19 and 2.51 Å; nearest metal Zn at 3.16 Å", "from_the_defect_Å": 4.92, "in_the_perfect_film": "O at 2.08, 2.09, 2.12, 2.16 and 2.45 Å; nearest metal Zn at 3.17 Å", "moved_from_there_Å": 0.18, "spin_in_s,_p_and_d": {"r²SCAN": "0.003 0.001 0.000", "LAK": "0.003 0.001 0.000", "HSE06": "0.003 0.001 0.000"}, "isotropic_coupling_MHz": {"r²SCAN": 91.5, "LAK": 71.8, "HSE06": 76.3}, "principal_values_MHz": {"r²SCAN": [90.6, 90.7, 93.4], "LAK": [70.8, 70.8, 73.8], "HSE06": [75.3, 75.4, 78.2]}}], "ESR_pattern's_standard_deviation_mT": {"whole": {"r²SCAN": 391.9, "LAK": 415.9, "HSE06": 425.8}, "without_the_nucleus_that_adds_most": {"r²SCAN": 17.7, "LAK": 14.1, "HSE06": 16.9}}, "run_times": ["r²SCAN single point with spin, and hyperfine couplings, in VASP (149 atoms): 912 s on 16 vCPUs (Intel Xeon).", "LAK single point with spin, and hyperfine couplings, in VASP (149 atoms): 2,132 s on 16 vCPUs (AMD EPYC).", "HSE06 single point with spin, and hyperfine couplings, in VASP (149 atoms): 3,449 s on 32 vCPUs (AMD EPYC)."]}